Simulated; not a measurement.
{"formula": "C4H8F2O6Pb2S2", "space_group": "C2/c", "property": "electric field gradients and quadrupole couplings", "method": {"name": "r²SCAN+rVV10", "program": "dft", "known_error": "In our tests on 74 crystals, 83 quadrupole couplings of various elements lay typically 10% from the measured ones, and within 25% four times in five, though small ones can be far off."}, "notes": ["The gradients are for atoms at rest. Vzz is the tensor's principal value of largest size. A coupling is the size of eQVzz/h, for the isotope's tabulated quadrupole moment Q (Stone, IAEA, INDC(NDS)-0833, 2021). A site's number counts its element's sites in the structure's order.", "Spin–orbit coupling is left out, which can move the gradients at and beside Pb. In our tests it moved some heavy elements' by next to nothing, and Bi's in Bi₂Se₃ by over half.", "We haven't compared a gradient at Pb with measurement, so the known error doesn't cover it.", "Our tests had no ²H. Where water or a CH₃, NH₃ or NH₄ group turns, a measured coupling is an average, and can be far smaller.", "The remaining notes are on the crystal's structure and ground state.", "The gap in r²SCAN+rVV10 is typically 20 to 30% too narrow, by our tests.", "With spin–orbit coupling a gap in r²SCAN+rVV10 is usually too narrow, so it needn't be nearer the real one than the gap without."], "caution": "Some of these results are doubtful; see the notes after them.", "structure": {"cell": {"a": 26.569, "b": 4.567, "c": 8.714, "beta": 97.57}, "sites": [["Pb", "8f", 0.2041, 0.0159, 0.3571], ["H", "8f", 0.0256, 0.2754, 0.1153], ["H", "8f", 0.0292, 0.2759, 0.9152], ["H", "8f", 0.0698, 0.234, 0.6414], ["H", "8f", 0.0731, 0.2336, 0.4389], ["C", "8f", 0.0251, 0.4181, 0.0141], ["C", "8f", 0.0701, 0.3728, 0.5394], ["O", "8f", 0.1249, 0.2482, 0.2082], ["O", "8f", 0.1297, 0.2535, 0.9313], ["O", "8f", 0.1699, 0.3555, 0.5951], ["S", "8f", 0.1281, 0.431, 0.0714], ["F", "8f", 0.2481, 0.4623, 0.8759]], "relaxed_in": "r²SCAN+rVV10", "starting_structure": "a measured one from the Crystallography Open Database"}, "values": {"sites": {"Pb": {"Vzz_1e21_V_per_m2": 7.82, "asymmetry": 0.57}, "H1": {"Vzz_1e21_V_per_m2": 2.72, "asymmetry": 0.02, "isotope": "2H", "quadrupole_coupling_size_MHz": 0.188, "highest_NQR_line_MHz": 0.142}, "H2": {"Vzz_1e21_V_per_m2": 2.72, "asymmetry": 0.02, "isotope": "2H", "quadrupole_coupling_size_MHz": 0.188, "highest_NQR_line_MHz": 0.142}, "H3": {"Vzz_1e21_V_per_m2": 2.69, "asymmetry": 0.04, "isotope": "2H", "quadrupole_coupling_size_MHz": 0.186, "highest_NQR_line_MHz": 0.141}, "H4": {"Vzz_1e21_V_per_m2": 2.67, "asymmetry": 0.04, "isotope": "2H", "quadrupole_coupling_size_MHz": 0.185, "highest_NQR_line_MHz": 0.14}, "C1": {"Vzz_1e21_V_per_m2": 0.81, "asymmetry": 0.89}, "C2": {"Vzz_1e21_V_per_m2": 1.81, "asymmetry": 0.44}, "O1": {"Vzz_1e21_V_per_m2": 12.3, "asymmetry": 0.31, "Vzz_axis": "towards a neighbouring S", "isotope": "17O", "quadrupole_coupling_size_MHz": 7.63, "highest_NQR_line_MHz": 2.25}, "O2": {"Vzz_1e21_V_per_m2": 12.5, "asymmetry": 0.32, "Vzz_axis": "towards a neighbouring S", "isotope": "17O", "quadrupole_coupling_size_MHz": 7.76, "highest_NQR_line_MHz": 2.28}, "O3": {"Vzz_1e21_V_per_m2": 12.5, "asymmetry": 0.05, "Vzz_axis": "towards a neighbouring S", "isotope": "17O", "quadrupole_coupling_size_MHz": 7.75, "highest_NQR_line_MHz": 2.32}, "S": {"Vzz_1e21_V_per_m2": -2.97, "asymmetry": 0.13, "isotope": "33S", "quadrupole_coupling_size_MHz": 4.98, "highest_NQR_line_MHz": 2.5}, "F": {"Vzz_1e21_V_per_m2": -1.2, "asymmetry": 0.84}}}, "ground_state": {"method": "r²SCAN+rVV10", "program": "dft", "energy_above_hull_meV_per_atom": 115, "magnetic_order": "none"}, "notes_on_the_results": {"notes": ["By Löwdin's projections, O1's p orbital along the axis of Vzz holds 1.45 electrons, and the two across it 1.77 each on average; O2's p orbital along the axis of Vzz holds 1.44 electrons, and the two across it 1.78 each on average; O3's p orbital along the axis of Vzz holds 1.44 electrons, and the two across it 1.77 each on average. These counts move charge from anions to cations, so they compare only between sites with like neighbours, and to about 0.03 electron. In our tests such counts followed large changes of a gradient, but not always those of about 10%.", "Where the asymmetry is near 1, Vzz's sign and axis say little."]}, "run_times": {"this_property": ["r²SCAN+rVV10 single point with electric field gradients (48 atoms, 96 k-points): 24 s on 16 vCPUs (AMD EPYC).", "r²SCAN+rVV10 single point (48 atoms, 96 k-points): 38 s on 16 vCPUs (AMD EPYC).", "Together these used 17 vCPU-minutes."]}}